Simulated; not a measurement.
{"formula": "NaMg4Pd5", "space_group": "P4/mmm", "property": "orbital make-up of the electronic states", "method": {"name": "r²SCAN, with Löwdin's projections of the states", "program": "our DFT code", "known_error": "In our tests on 61 crystals, our DFT code and VASP agreed within 0.05 eV on a centre and 1 point on a share nine times in ten, but another choice of orbitals often changes a share by 10 to 60% of itself, and typically moves a centre by 0.1 eV, or by 0.3 for an early metal's d and 0.7 for a metal's p."}, "notes": ["Our DFT code projects the states on free atoms' orbitals, made orthogonal by Löwdin's method, and our own script averages over energy, so counts and shares are approximate.", "A shell's centre is the mean energy of the middle 80% of its filled states, over all its element's atoms, and its marks are the means around their 10% and 90% points. Its count includes its share of the bonds, so a formally empty shell has one too.", "Energies are from the Fermi level, and states are counted down to −12 eV. A shell may have gaps between its marks, so its centre is a mean and needn't be a level. Weight in a distant band can pull a mark far out, and the centre too.", "Densities of states are of both spins, and are converged to about 5%, except beside narrow peaks and in dips. Those at the Fermi level are averaged over about 0.1 eV, so beside a steep edge they take in its tail."], "caution": "Some of these results are doubtful; see the notes after them.", "structure": {"cell": {"a": 3.05, "c": 17.471}, "sites": [["Na", "1a", 0, 0, 0], ["Mg", "2g", 0, 0, 0.2105], ["Mg", "2g", 0, 0, 0.4037], ["Pd", "1d", 0.5, 0.5, 0.5], ["Pd", "2h", 0.5, 0.5, 0.121], ["Pd", "2h", 0.5, 0.5, 0.3085]], "relaxed_in": "r²SCAN", "starting_structure": "a calculated one from the Alexandria database"}, "values": {"filled_shells": {"Pd 4d": {"electrons_per_atom": 9.7, "centre_eV": -3.02, "lower_mark_eV": -4.3, "upper_mark_eV": -1.8}}, "states_at_the_fermi_level_per_eV_per_atom": 0.26, "mean_states_per_eV_per_atom_in_ranges_from_the_fermi_level": {"−1.5 to 0 eV": 0.29, "−0.3 to 0 eV": 0.23, "0 to 0.3 eV": 0.3, "0 to 1.5 eV": 0.3}, "shares_at_the_fermi_level_percent": {"Pd 4d": 21, "the rest": 79}, "states_at_the_fermi_level_per_eV_per_atom_of_its_element": {"Pd 4d": 0.11}}, "ground_state": {"method": "r²SCAN", "program": "our DFT code", "energy_above_hull_meV_per_atom": 19, "magnetic_order": "none"}, "notes_on_the_results": {"notes": ["Within 1.5 eV of the Fermi level the density of states, per eV and atom and averaged over about 0.1 eV, is highest (0.61) at the lower end of that range. Within 1.5 eV of the Fermi level it is lowest (0.23) at −0.30 eV.", "The rest of the states lies in shells that aren't named, such as most elements' outer s, or in no orbital, as between the atoms. At the Fermi level it is so large that the named shells are a poor description. Most metals' empty p shells aren't projected on, so their neighbours' counts and shares take in part of that weight."]}, "run_times": {"this_property": ["Our DFT code, r²SCAN single point with density of states (10 atoms, 432 k-points, 1,764-point k-mesh for the density of states): 18 s on 16 vCPUs (Intel Xeon)."]}}